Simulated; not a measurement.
{"formula": "CaHfTiPt2", "space_group": "I-4m2", "property": "relaxed structure and formation energy", "method": {"name": "r²SCAN", "program": "dft", "known_error": "On alloys and other crystals with few anions or none in our tests, it missed measured formation enthalpies by 0.05 eV per atom and volumes by 1.5% on average. Its competing phases and elements may have used any of our builds. Put on one zero, their energies agreed within 0.13 meV per atom in nine of ten, but about one magnetic run in fifty ended in another state."}, "notes": ["A learned potential took the relaxation's first steps, and DFT finished it. No distortion of lower symmetry was looked for, except any that an order of spins or orbitals brings, so the crystal may be unstable against one.", "The values with spin–orbit coupling rest on a further run, with no atom moved. All the others leave it out.", "The hull is built from a list of measured and predicted phases of these elements, in the same method. Most of those were relaxed by a learned potential and then loosely by DFT, which in a few left the potential's cell as it was.", "In our tests the cohesive energies of 22 transition metals missed by 0.4 eV per atom on average, and a compound carries its elements' errors in proportion.", "The states at the Fermi level are averaged over about 0.1 eV.", "Our list of phases has no other structure of this formula, so none was compared."], "structure": {"cell": {"a": 4.471, "c": 10.713}, "sites": [["Ca", "2a", 0, 0, 0], ["Hf", "2c", 0, 0.5, 0.25], ["Ti", "2d", 0, 0.5, 0.75], ["Pt", "4e", 0, 0, 0.3772]], "relaxed_in": "r²SCAN", "before_relaxation": {"source": "a calculated one from the Alexandria database", "space_group": "I-4m2", "cell": {"a": 4.48, "c": 10.818}, "sites": [["Ca", "2a", 0, 0, 0], ["Hf", "2c", 0, 0.5, 0.25], ["Ti", "2d", 0, 0.5, 0.75], ["Pt", "4e", 0, 0, 0.377]]}}, "values": {"formation_energy_eV_per_atom": -0.903, "energy_above_hull_meV_per_atom": 75, "cohesive_energy_eV_per_atom": 5.8, "band_gap_eV": 0.0, "states_at_fermi_level_per_eV_per_atom": 0.46, "unenhanced_sommerfeld_coefficient_mJ_per_K2_per_mol_of_atoms": 1.09, "density_g_per_cm3": 10.18, "volume_Å3_per_atom": 21.42, "magnetic_order": "none", "formation_energy_with_spin_orbit_eV_per_atom": -0.904, "band_gap_with_spin_orbit_eV": 0.0, "states_at_fermi_level_with_spin_orbit_per_eV_per_atom": 0.45, "dimensions_of_bonding": 3, "is_polar": false, "nearest_neighbours_Å": {"Hf–Pt": 2.62, "Ti–Pt": 2.62, "Ca–Pt": 3.42}, "neighbours": {"Ca": "8 Pt at 3.42 Å, 4 Hf at 3.49 Å and 4 Ti at 3.49 Å", "Hf": "4 Pt at 2.62 Å, 4 Ti at 3.16 Å and 4 Ca at 3.49 Å [distorted cuboctahedron]", "Ti": "4 Pt at 2.62 Å, 4 Hf at 3.16 Å and 4 Ca at 3.49 Å [distorted cuboctahedron]", "Pt": "2 Hf at 2.62 Å, 2 Ti at 2.62 Å, 1 Pt at 2.63 Å and 4 Ca at 3.42 Å"}, "lowest_mixture_of_other_formulas": [{"formula": "HfPt", "space_group": "Cmcm", "share_of_atoms": 0.4, "formation_energy_eV_per_atom": -1.221, "structure_is_from": "the Materials Project"}, {"formula": "Ca3Pt2", "space_group": "R-3", "share_of_atoms": 0.333, "formation_energy_eV_per_atom": -0.911, "structure_is_from": "the Materials Project"}, {"formula": "Ti3Pt", "space_group": "Pm-3n", "share_of_atoms": 0.267, "formation_energy_eV_per_atom": -0.694, "structure_is_from": "the Materials Project"}], "energy_above_that_mixture_meV_per_atom": 75}, "notes_on_the_results": {"notes": ["The formation energy is relative to fcc Ca, hcp Hf, ω-Ti (lower in r²SCAN than its usual form) and fcc Pt.", "No lower state came from starting with parallel or opposed spins."]}, "run_times": {"relaxation_and_ground_state": ["The learned potential PET-MAD, first guess at the structure, which DFT may not use (5 atoms): 13 s on 4 vCPUs (AMD EPYC).", "r²SCAN single point, 8 runs: from 9 s (5 atoms, 75 k-points, spin-polarised) to 30 s (5 atoms, 864 k-points) on 4 vCPUs, summing to 2.4 min.", "r²SCAN single point (10 atoms, 144 k-points, spin-polarised, light settings): 18 s on 16 vCPUs (AMD EPYC).", "r²SCAN relaxation (5 atoms, 400 k-points, 5 steps): 32 s on 4 vCPUs (Intel Xeon).", "r²SCAN single point with band energies (5 atoms, 400 k-points, bands at 184 k-points): 24 s on 4 vCPUs (AMD EPYC).", "r²SCAN single point with density of states (5 atoms, 243 k-points, 1,944-point k-mesh for the density of states): 32 s on 4 vCPUs (Intel Xeon).", "r²SCAN+SOC single point with density of states (5 atoms, 243 k-points, 1,944-point k-mesh for the density of states): 13 s on 16 vCPUs (AMD EPYC).", "Together these used 25 vCPU-minutes."]}}